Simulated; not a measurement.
{"formula": "TlPaGeO5", "space_group": "C2/c", "property": "effective masses", "method": {"name": "r²SCAN without spin–orbit coupling or phonons, as the bare bands' conductivity masses, averaged over each edge's carriers at 300 K", "program": "The DFT code and BoltzTraP2 26.3.1"}, "notes": ["A carrier's mass is the harmonic mean over directions.", "The distance to the next band is the least at one k-point, among the states within 0.1 eV of the edge.", "A density-of-states mass gives the effective density of states at 300 K, and can lie under the conductivity mass where a band isn't parabolic.", "Values are capped at 50 mₑ. A heavier mass is only rough, and the interpolation's noise can make it far too light.", "In reality an actinide's 5f bands are much changed by spin–orbit coupling and by correlation, which are left out, so the figures for any edge that is made of them are only a rough guide.", "The remaining notes are on the crystal's structure and ground state.", "Few compounds of Pa have been made, so a missing competing phase is likelier than usual.", "Where empty 5f levels set the gap, that in r²SCAN can be far narrower than a hybrid functional's, and we haven't tested it against measurement.", "With spin–orbit coupling a gap in r²SCAN is usually too narrow, so it needn't be nearer the real one than the gap without."], "caution": "Some of these results are doubtful; see the notes after them.", "values": {"electron_mass_mₑ": "over 50", "electron_masses_by_direction_mₑ": {"at 11° from [101]": 33, "at 6° from [10−1]": "over 50", "along b": "over 50"}, "electron_density_of_states_mass_mₑ": 25, "effective_density_of_conduction_states_at_300_K_per_cm3": 3.2e+21, "conduction_bottom_at": "Γ", "distance_to_the_next_conduction_band_eV": 0.0, "hole_mass_mₑ": 1.7, "hole_masses_by_direction_mₑ": {"at 16° from [101]": 1.2, "along b": 1.6, "at 11° from [10−1]": 3.6}, "hole_density_of_states_mass_mₑ": 1.8, "effective_density_of_valence_states_at_300_K_per_cm3": 6.1e+19, "valence_top_at": "Γ", "distance_to_the_next_valence_band_eV": 0.61}, "structure": {"cell": {"a": 7.478, "b": 9.871, "c": 8.106, "beta": 115.86}, "sites": [["Tl", "4e", 0, 0.3319, 0.25], ["Pa", "4a", 0, 0, 0], ["Ge", "4e", 0, 0.688, 0.25], ["O", "4e", 0, 0.0617, 0.25], ["O", "8f", 0.0809, 0.2063, 0.6195], ["O", "8f", 0.1956, 0.4187, 0.8919]], "relaxed_in": "r²SCAN", "starting_structure": "a calculated one from the Alexandria database"}, "ground_state": {"method": "r²SCAN", "program": "dft", "energy_above_hull_meV_per_atom": 25, "magnetic_order": "none"}, "notes_on_the_results": {"notes": ["Electrons, whose edge lies at Γ: 32.6 mₑ at 11° from [101], 52 at 6° from [10−1] and 180 along b, with a harmonic mean of 54. Their density-of-states mass, with all bands and valleys, is 25.2 mₑ. At the edge's own wavevector, the next band lies 0.10 eV higher. Among the states within 0.1 eV of the edge, that vertical distance falls to zero."], "on_the_method": {"known_error": "We have no test on bands as narrow as its electrons', whose masses depend strongly on the functional, and whose real carriers often hop as small polarons."}}, "run_times": {"this_property": ["r²SCAN single point with band energies, 5 runs (16 atoms, 36 k-points): from 7 s (bands at 72 k-points) to 21 s (bands at 320 k-points) on 16 vCPUs (Intel Xeon), summing to 73 s.", "BoltzTraP2, band interpolation and Boltzmann transport (16 atoms, 8 bands, 438 irreducible k-points): 5 s on 4 vCPUs (AMD EPYC).", "Together these used 20 vCPU-minutes."]}}